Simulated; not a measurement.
{"formula": "ZnBeTe2", "space_group": "P-4m2", "property": "lattice thermal conductivity", "of": {"temperature_K": 600}, "method": {"name": "the phonons' Boltzmann equation with three-phonon, four-phonon and isotope scattering, and wave-like tunnelling between branches, on forces from r²SCAN+rVV10", "program": "The DFT code, phono3py 4.13 and FourPhonon 1.3, with our own scripts for the force constants", "known_error": "In our test of r²SCAN near 300 K on 44 crystals that are bonded in three dimensions, it lay typically 13% above single crystals' measured values and 50% above polycrystals', and one in ten was off by a factor of 2."}, "notes": ["Zn and Be are ordered here on sites with like surroundings, over which a real sample may mix them at random. The conductivity is the ordered model's. Scattering by disorder is left out, so the disordered alloy's may be several times lower, above all where it mixes unlike masses.", "The conductivity is a mean over directions, for the perfect lattice as it is at 0 K, whether or not that survives to this temperature.", "The force constants were fitted to the forces in 128 randomly displaced supercells, with Born charges found by perturbation theory with r²SCAN.", "The strongest bonds set the cubic forces' share, which says little of a loosely held atom.", "The carriers' medians are weighted by the heat that each mode carries, and that of the free path needn't be the product of the other two. These medians follow whichever modes still carry the heat, so more scattering can raise them.", "Branches are counted from the lowest at each wavevector.", "The phonons' mesh has 3,757 wavevectors, and a listed mode's share of the heat is that of all its equivalent wavevectors together. The modes nearest Γ also stand for the longer waves that the mesh misses, so their shares, and those of the lowest frequencies, depend on the mesh. The four-phonon rates are sampled at random, so the lifetime and share of a mode that is scattered mostly that way can be far off.", "Tunnelling between branches is in the conductivity, and is left out of the shares of the heat and of the medians.", "The grains' walls are taken to scatter every phonon. The values by axis within one grain include tunnelling.", "Wavevectors q are in the reciprocal axes of the conventional cell.", "The values leave out spin–orbit coupling.", "The remaining notes are on the crystal's structure and ground state.", "The gap in r²SCAN+rVV10 is typically 20 to 30% too narrow, by our tests.", "With spin–orbit coupling a gap in r²SCAN+rVV10 is usually too narrow, so it needn't be nearer the real one than the gap without."], "structure": {"cell": {"a": 4.132, "c": 5.899}, "sites": [["Zn", "1a", 0, 0, 0], ["Be", "1c", 0.5, 0.5, 0.5], ["Te", "2g", 0, 0.5, 0.2703]], "relaxed_in": "r²SCAN+rVV10", "starting_structure": "a calculated one, made by putting other elements into a structure from the Materials Project or the Crystallography Open Database and relaxing it with the learned potential PET-OMat"}, "values": {"conductivity_W_per_m_K": 9.4, "conductivity_by_axis_W_per_m_K": {"a": 9.9, "b": 9.9, "c": 8.2}, "isotopically_pure_conductivity_W_per_m_K": 9.7, "conductivity_in_100_nm_grains_W_per_m_K": 5.4, "conductivity_by_axis_within_one_100_nm_grain_W_per_m_K": {"a": 5.9, "b": 5.9, "c": 4.4}, "frequency_below_which_heat_is_carried_in_100_nm_grains_cm-1": {"50%": 66, "90%": 106}, "percent_of_heat_by_the_lowest_three_branches_in_100_nm_grains": 68, "lattice_thermal_diffusivity_mm2_per_s": 5.8, "isochoric_heat_capacity_MJ_per_m3_K": 1.6, "heat_carriers": {"median_free_path_nm": 52, "median_speed_km_per_s": 2.1, "median_lifetime_ps": 20, "percent_of_heat_capacity_that_carries_half_the_heat": 2.2}, "frequency_below_which_heat_is_carried_cm-1": {"50%": 48, "90%": 94}, "percent_of_heat_by_frequency_cm-1": {"0 to 20": 11, "20 to 40": 29, "40 to 60": 20, "60 to 80": 19, "80 to 100": 13, "100 to 120": 3, "over 120": 4}, "percent_of_heat_by_branch": {"1": 30, "2": 24, "3": 25, "4": 12, "5": 7, "6": 1, "7 to 12": 1}, "modes_that_carry_the_most_heat": [{"branch": 3, "at": "q = (1/17, 0, 0)", "equivalent_wavevectors": 4, "frequency_cm-1": 21, "speed_km_per_s": 4.3, "lifetime_ps": 140, "percent_of_heat": 2.4}, {"branch": 3, "at": "q = (1/17, 0, 1/13)", "equivalent_wavevectors": 8, "frequency_cm-1": 29, "speed_km_per_s": 4.5, "lifetime_ps": 75, "percent_of_heat": 2.3}, {"branch": 1, "at": "q = (1/17, 0, 0)", "equivalent_wavevectors": 4, "frequency_cm-1": 9, "speed_km_per_s": 1.9, "lifetime_ps": 500, "percent_of_heat": 1.8}, {"branch": 1, "at": "q = (1/17, 0, 1/13)", "equivalent_wavevectors": 8, "frequency_cm-1": 14, "speed_km_per_s": 2.1, "lifetime_ps": 240, "percent_of_heat": 1.6}, {"branch": 3, "at": "q = (1/17, 1/17, 1/13)", "equivalent_wavevectors": 8, "frequency_cm-1": 34, "speed_km_per_s": 4.1, "lifetime_ps": 64, "percent_of_heat": 1.5}, {"branch": 2, "at": "q = (1/17, 0, 1/13)", "equivalent_wavevectors": 8, "frequency_cm-1": 15, "speed_km_per_s": 2.3, "lifetime_ps": 180, "percent_of_heat": 1.4}, {"branch": 1, "at": "q = (1/17, 1/17, 1/13)", "equivalent_wavevectors": 8, "frequency_cm-1": 16, "speed_km_per_s": 2.2, "lifetime_ps": 200, "percent_of_heat": 1.4}, {"branch": 1, "at": "q = (2/17, 1/17, 1/13)", "equivalent_wavevectors": 16, "frequency_cm-1": 26, "speed_km_per_s": 2.5, "lifetime_ps": 92, "percent_of_heat": 1.3}], "heat_capacity_weighted_anharmonic_linewidth_percent_of_frequency": 1.5, "cubic_forces_at_classical_thermal_displacements_percent_of_harmonic": 26, "four_phonon_percent_of_heat_carrying_phonons_scattering": 21, "tunnelling_percent_of_conductivity": 1}, "ground_state": {"method": "r²SCAN+rVV10", "program": "dft", "energy_above_hull_meV_per_atom": 18, "magnetic_order": "none"}, "notes_on_the_results": {"notes": ["The conductivity would be 34% higher without four-phonon scattering, and 2% lower in the relaxation-time approximation.", "Our own correction for the longest sound waves, which phono3py's mesh samples poorly, gives 7% of the conductivity.", "By the fitted force constants, the lowest optical mode at Γ is 76 cm⁻¹, moving the atoms mostly perpendicular to c, with 75% of its kinetic energy on Te and 22% on Zn; and the lowest mode of the waves that double the cell, at R, is 49 cm⁻¹, moving the atoms mostly perpendicular to c, with 60% of its kinetic energy on Te and 40% on Zn. A mode can be low because its atoms are heavy, so these shares needn't show which atom is held most loosely.", "A separate calculation of its harmonic spectrum, by frozen waves, found no imaginary mode at its own wavevectors."]}, "run_times": {"this_property": ["Drawing of randomly displaced supercells: 1 s on 4 vCPUs (AMD EPYC).", "r²SCAN+rVV10 single point, 114 runs: from 6 s (16 atoms, 2×2×2 k-mesh) to 51 s (24 atoms, 12 k-points) on 4 vCPUs, summing to 42 min.", "r²SCAN+rVV10 single point, 16 runs: from 6 s (32 atoms, 8 k-points) to 19 s (28 atoms, 16 k-points) on 16 vCPUs, summing to 2.8 min.", "r²SCAN+rVV10 single point, 2 runs (32 atoms, 3×3×3 k-mesh): 3 to 4 s each on one H100 GPU.", "r²SCAN DFPT permittivity and Born charges with their ground state (4 atoms, 150 k-points, further k-points of its own for the field's response): 14 s on 4 vCPUs (AMD EPYC 9R45).", "phono3py and FourPhonon, phonon Boltzmann transport with three-phonon scattering and randomly sampled four-phonon processes, after a fit of force constants to given forces (4 atoms, 3,757 three-phonon q-points): 2.2 min on 16 vCPUs (Intel Xeon).", "Together these used 4.2 vCPU-hours and 7 s of an H100."]}}